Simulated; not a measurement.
{"formula": "LaIrIn4Ga", "space_group": "P4/mmm", "property": "Bader charges", "method": {"name": "r²SCAN, with Bader's analysis of the density", "program": "our DFT code", "known_error": "In our tests on over 100 crystals, our DFT code's and VASP's mean charges of an element differed by 0.01 e in the median, and by about 0.3 e at most, in perchlorates, where our DFT code's match a calculation with all the electrons."}, "notes": ["A Bader charge is not an oxidation state: in a salt it's usually smaller, and in an alloy it also counts how the atoms share the space.", "Our own script averages the atoms' charges, and gives any maximum of the density on a bond between two like atoms of a non-metal or metalloid to those atoms.", "Electrons between the atoms, as in an electride, count as an atom's unless the density has a maximum there.", "The values leave out spin–orbit coupling."], "structure": {"cell": {"a": 4.642, "c": 7.616}, "sites": [["La", "1a", 0, 0, 0], ["Ir", "1b", 0, 0, 0.5], ["In", "4i", 0, 0.5, 0.3045], ["Ga", "1c", 0.5, 0.5, 0]], "relaxed_in": "r²SCAN", "starting_structure": "a calculated one from the Open Quantum Materials Database"}, "values": {"mean_charges_e": {"La": 1.27, "Ir": -1.38, "In": 0.17, "Ga": -0.58}, "mean_basin_volumes_Å3": {"La": 22.6, "Ir": 24.9, "In": 23.0, "Ga": 24.6}}, "ground_state": {"method": "r²SCAN", "program": "our DFT code", "energy_above_hull_meV_per_atom": 54, "magnetic_order": "none"}, "run_times": {"this_property": ["Our DFT code, r²SCAN single point with Bader charges (7 atoms, 512 k-points): 25 s on 4 vCPUs (AMD EPYC)."]}}